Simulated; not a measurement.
{"formula": "MgCr2Sb2(PO4)4", "space_group": "P-1", "property": "band gap and magnetic moments under pressure", "method": {"name": "r²SCAN+U (U = 1 eV on Cr), from cells of slightly less and more volume with the shape and atoms relaxed, at 0 K", "program": "dft", "known_error": "In our tests of r²SCAN on nine mostly stiff crystals without moments, the gap's dE/d ln V was on average 1.0 eV from the measured one and its dE/dP 7 meV per GPa, though a soft crystal's error per GPa can be many times that, and those tests say nothing of a magnet's slopes."}, "notes": ["The slopes leave out spin–orbit coupling, which can change them.", "The remaining notes are on the crystal's structure and ground state.", "In our tests on oxides, the gap in r²SCAN with a U missed measured ones by 0.5 eV on average, and was about as often too wide as too narrow.", "r²SCAN+U can choose the wrong magnetic order, or give one to a crystal that really has none."], "caution": "The crystal's structure or ground state is in some doubt; see the notes after the results.", "values": {"gap_slope_with_pressure_meV_per_GPa": -41.5, "gap_slope_with_log_volume_eV": 2.19, "least_direct_gap_slope_with_log_volume_eV": 2.05, "log_moment_slope_with_log_volume": 0.04, "hydrostatic_bulk_modulus_GPa": 52.8}, "structure": {"cell": {"a": 4.815, "b": 6.451, "c": 11.058, "alpha": 83.92, "beta": 88.45, "gamma": 89.41}, "sites": [["Mg", "1a", 0, 0, 0], ["Cr", "2i", 0.1021, 0.7893, 0.3097], ["Sb", "2i", 0.4928, 0.6674, 0.7808], ["P", "2i", 0.0449, 0.2599, 0.3946], ["P", "2i", 0.4056, 0.1862, 0.8683], ["O", "2i", 0.0876, 0.2291, 0.5284], ["O", "2i", 0.1882, 0.463, 0.3314], ["O", "2i", 0.204, 0.0981, 0.3222], ["O", "2i", 0.2681, 0.738, 0.6319], ["O", "2i", 0.2663, -0.0208, 0.843], ["O", "2i", 0.2802, 0.2349, -0.0101], ["O", "2i", 0.322, 0.3544, 0.7639], ["O", "2i", 0.2727, 0.8257, 0.1344]], "relaxed_in": "r²SCAN+U (U = 1 eV on Cr)", "starting_structure": "a calculated one from the Materials Project"}, "ground_state": {"method": "r²SCAN+U", "program": "dft", "energy_above_hull_meV_per_atom": 123, "band_gap_eV": 2.29, "band_gap_with_spin_orbit_eV": 2.27, "magnetic_order": "ferromagnetic", "kind_of_order_is_decided_in_this_method": false}, "notes_on_the_results": {"notes": ["With 2% less and more volume (steps of 0.02 in ln V), and the shape and atoms relaxed, in the same magnetic order, the pressure changes by +1.11 and −1.00 GPa, which is a bulk modulus of 52.8 GPa. Each 1% of volume changes a by 0.31%, b by 0.15% and c by 0.56%, and the angles too.", "The r²SCAN+U gap changes by −44 meV when squeezed and by +43 meV when stretched, so dE/d ln V is 2.19 eV and dE/dP is −41.5 meV per GPa.", "The least direct gap changes by −40 meV when squeezed and by +42 meV when stretched, so its dE/d ln V is 2.05 eV and its dE/dP is −38.9 meV per GPa.", "The integral of the spin density's size, which is 0.33 μB per atom, changes by −0.07% when squeezed and by +0.07% when stretched, so d ln m/d ln V is 0.04. The net moment doesn't change.", "The remaining notes are on the crystal's structure and ground state.", "The magnetic order is undecided, since the lowest states are too close to rank with confidence."]}, "run_times": {"this_property": ["r²SCAN+U relaxation in a fixed cell, 11 runs (25 atoms, 120 k-points, spin-polarised): from 66 s (4 steps) to 4.4 min (7 steps) on 16 vCPUs, summing to 25 min.", "r²SCAN+U single point with band energies, 3 runs (25 atoms, 120 k-points, spin-polarised): from 29 s (bands at 67 k-points) to 50 s (bands at 66 k-points) on 16 vCPUs (AMD EPYC), summing to 2.1 min.", "Together these used 7.3 vCPU-hours."]}}